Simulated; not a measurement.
{"formula": "KIrH2Cl8", "space_group": "P-1", "property": "orbital make-up of the electronic states", "method": {"name": "r²SCAN+rVV10, with Löwdin's projections of the states", "program": "our DFT code", "known_error": "In our tests on 61 crystals, our DFT code and VASP agreed within 0.05 eV on a centre and 1 point on a share nine times in ten, but another choice of orbitals often changes a share by 10 to 60% of itself, and typically moves a centre by 0.1 eV, or by 0.3 for an early metal's d and 0.7 for a metal's p."}, "notes": ["Our DFT code projects the states on free atoms' orbitals, made orthogonal by Löwdin's method, and our own script averages over energy, so counts and shares are approximate.", "A shell's centre is the mean energy of the middle 80% of its filled states, over all its element's atoms, and its marks are the means around their 10% and 90% points. Its count includes its share of the bonds, so a formally empty shell has one too.", "Energies are from the valence-band top, and states are counted down to −12 eV, or −17 for K 3p and Cl 3p. A shell may have gaps between its marks, so its centre is a mean and needn't be a level. Weight in a distant band can pull a mark far out, and the centre too.", "The shares of the highest filled and the lowest empty state are means over any states that are degenerate with them. Those within 0.3 eV can differ, since a flatter band nearby can outweigh that state.", "The rest of the states lies in shells that aren't named, such as most elements' outer s, or in no orbital, as between the atoms. Most metals' empty p shells aren't projected on, so their neighbours' counts and shares take in part of that weight.", "These states are calculated without spin–orbit coupling, which would split Ir 5d.", "The remaining notes are on the crystal's structure and ground state.", "Without a U, the gap in r²SCAN+rVV10 of a compound with moments on an open d shell can be several times too narrow.", "The magnetic orders were compared without spin–orbit coupling, which is strong on Ir, and can change which is lowest.", "r²SCAN+rVV10 can choose the wrong magnetic order, or give one to a crystal that really has none."], "caution": "The crystal's structure or ground state is in some doubt; see the notes after the results.", "values": {"filled_shells": {"K 3p": {"electrons_per_atom": 6.0, "centre_eV": -12.04, "lower_mark_eV": -12.1, "upper_mark_eV": -12.0}, "Ir 5d": {"electrons_per_atom": 6.9, "centre_eV": -3.76, "lower_mark_eV": -5.3, "upper_mark_eV": -0.3}, "H 1s": {"electrons_per_atom": 0.4, "centre_eV": -5.57, "lower_mark_eV": -5.8, "upper_mark_eV": -4.5}, "Cl 3p": {"electrons_per_atom": 5.3, "centre_eV": -2.26, "lower_mark_eV": -5.2, "upper_mark_eV": -0.7}}, "shares_within_0.3_eV_of_the_valence_band_top_percent": {"Cl 3p": 58, "Ir 5d": 41, "the rest": 1}, "shares_within_0.3_eV_of_the_conduction_band_bottom_percent": {"Cl 3p": 52, "Ir 5d": 47, "the rest": 1}, "shares_of_the_highest_filled_state_percent": {"Cl 3p": 55, "Ir 5d": 44, "the rest": 1}, "shares_of_the_lowest_empty_state_percent": {"Cl 3p": 51, "Ir 5d": 48, "the rest": 1}}, "structure": {"cell": {"a": 5.903, "b": 6.157, "c": 7.777, "alpha": 73.21, "beta": 80.48, "gamma": 82.06}, "sites": [["K", "1a", 0, 0, 0], ["Ir", "1g", 0, 0.5, 0.5], ["H", "2i", 0.3815, 0.1721, 0.2818], ["Cl", "2i", 0.0991, 0.5302, 0.7672], ["Cl", "2i", 0.3242, 0.6608, 0.3454], ["Cl", "2i", 0.202, 0.1401, 0.5523], ["Cl", "2i", 0.4528, 0.2124, 0.1081]], "relaxed_in": "r²SCAN+rVV10", "starting_structure": "a calculated one from the Alexandria database"}, "ground_state": {"method": "r²SCAN+rVV10", "program": "our DFT code", "energy_above_hull_meV_per_atom": 18, "magnetic_order": "antiferromagnetic"}, "notes_on_the_results": {"notes": ["The highest energy at which K 3p holds most of the states is −11.96 eV, and the next band begins 6.05 eV above that.", "The remaining notes are on the crystal's structure and ground state.", "The crystal's relaxation moved far from the starting structure.", "The crystal's strongest bonds, judged by their lengths, formed chains before its relaxation, and now form a three-dimensional network.", "By the formula's charges, its Ir has four 5d electrons, and in an octahedron spin–orbit coupling usually leaves such an ion with no moment (J = 0). So the real crystal may well have no moments on Ir, and no order of them. In our tests K₂OsBr₆ and Ba₂YIrO₆ kept their moments even with the coupling, though both are really non-magnetic (Warzanowski et al., doi:10.1103/PhysRevB.108.125120, 2023; and Hammerath et al., arXiv:1707.06027, 2017)."]}, "run_times": {"this_property": ["Our DFT code, r²SCAN+rVV10 single point with density of states (24 atoms, 60 k-points, 420-point k-mesh for the density of states, spin-polarised): 4.0 min on 16 vCPUs (Intel Xeon)."]}}